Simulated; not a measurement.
{"formula": "SrBi2O4", "space_group": "C2/m", "property": "point defect", "of": {"defect": "Sn on Bi's site", "site": ["Bi", "4i", 0.4248, 0, 0.7258]}, "method": {"name": "r²SCAN+rVV10 supercell at one k-point, searched from several starting structures in PBEsol, corrected for its size, and set against HSE06's band edges, with the energies of the states that are stable or nearly so from a larger supercell of 140 atoms", "program": "VASP 6.6.1, with our DFT code for the band edges and the permittivity, and pydefect 0.10.1 for the correction", "known_error": "Twenty donors' levels were 0.15 eV from measured ones on average, but the seven deeper than 0.1 eV were 0.4 off and the worst 1.4; formation energies were 0.5 eV off for Schottky and Frenkel pairs, nearly all in halides, and a like calculation of neutral oxygen vacancies was 0.8 eV off; those tests had no larger supercell."}, "notes": ["Only the nearest neighbours are listed, so longer bonds may be left out. An element's sites are numbered in the order in which the structure lists them. In such a compound of Bi, HSE06's gap may be too wide as well as too narrow, and the levels' depths err with it. The edges' error also passes into the formation energies of charged states, and of those with a shallow or localised carrier.", "The remaining notes are on the crystal's structure and ground state.", "Without spin–orbit coupling, a wide gap in r²SCAN+rVV10 of an oxide of Bi is typically within about 10% of the measured edge of absorption.", "With spin–orbit coupling a gap in r²SCAN+rVV10 is usually too narrow, so it needn't be nearer the real one than the gap without."], "values": {"host_band_gap_eV": 3.73, "stable_charges": [1, -1], "transition_levels": [{"charges": "+1/-1", "above_valence_band_eV": 2.08, "below_conduction_band_eV": 1.65}], "formation_energy_with_fermi_level_at_valence_band_top_eV": {"+1": -0.34, "0": 1.95, "-1": 3.81}, "formation_energy_with_fermi_level_in_mid_gap_eV": 1.52, "growth_for_these_energies": {"favours_the_defect": "most", "chemical_potentials_from_elements_at_0_K_eV": {"Sn": -1.75, "Bi": 0.0}, "in_equilibrium_with": ["elemental Bi", "solid Bi₂O₃ from the Materials Project", "solid SrSnO₃ from the Materials Project"]}, "capture_of_a_carrier": {"charge_before": 0, "captures": "electron", "zero_phonon_line_eV": 1.87, "relaxation_energy_eV": 0.86, "mean_phonon_energy_meV": 44, "huang_rhys_factor": 19.6, "classical_barrier_to_nonradiative_capture_eV": 0.29, "emission_peak_if_radiative_eV": 1.0, "emission_width_at_300_K_eV": 0.55}}, "structure": {"cell": {"a": 19.22, "b": 4.328, "c": 5.991, "beta": 93.55}, "sites": [["Sr", "4i", 0.2349, 0, 0.2605], ["Bi", "4i", 0.101, 0, 0.8121], ["Bi", "4i", 0.4248, 0, 0.7258], ["O", "4i", 0.0914, 0, 0.1713], ["O", "4i", 0.2056, 0, 0.8501], ["O", "4i", 0.3267, 0, 0.5764], ["O", "4i", 0.4057, 0, 0.0739]], "relaxed_in": "r²SCAN+rVV10", "starting_structure": "a calculated one from the Materials Project"}, "ground_state": {"method": "r²SCAN+rVV10", "program": "our DFT code", "energy_above_hull_meV_per_atom": 0, "magnetic_order": "none"}, "notes_on_the_results": {"notes": ["Charges from +1 to −1 were calculated, in a supercell of 56 atoms whose images lie 10.5 Å apart. There, at one mean-value k-point, away from Γ, VASP relaxed 22 defect structures with PBEsol, and then, with r²SCAN+rVV10, the best at each charge that the defect held. A relaxation stops, often at its first step in the second functional, once it is predicted to gain under 4 meV more in the first or 8 meV in the second, and that gain is counted. One that runs out of steps may have up to 50 meV left. The size correction (after Kumagai and Oba) uses a static permittivity of 9 to 26 by axis. Each of two sites of Bi had its own search through the charges. The numbers here are for the site Bi2, on which the defect costs least in r²SCAN+rVV10, to within 0.05 eV, at a charge of +1.", "Aligned by the mean electrostatic potential, HSE06's valence-band top lies 0.52 eV below r²SCAN+rVV10's, and its conduction-band bottom 0.18 eV above r²SCAN+rVV10's, whose gap is 3.03 eV with the supercell's settings. These values leave out spin–orbit coupling, which narrows the ground state's gap by 0.17 eV. Unless it is said below, a deep level stays put while those edges move, so its depth changes by that edge's shift.", "With r²SCAN+rVV10, VASP also relaxed the states that are stable or nearly so in a larger supercell, of 140 atoms whose images lie 14.5 Å apart, and corrected them likewise. That changed their energies by +0.07 eV at +1, +0.01 eV at 0 and 0.00 eV at −1. The results include those changes, while the structures, the relaxation that follows a capture and any other state's energy are the first cell's. Counting from the valence-band top, the first cell alone gave (+1/−1) at 2.12 eV.", "The level (+1/−1) takes more than one electron at once (negative U), and there the charge 0 lies 0.22 eV higher.", "At a charge of −1, it has 4 O at 2.01 to 2.30 Å, where Bi had 4 O at 2.04 to 2.28 Å. At a charge of +1, it has 5 O at 1.96 to 2.10 Å, where Bi had 4 O at 2.04 to 2.28 Å, and lies 0.4 Å off the site, and 2 O atoms have moved 1.1 Å off their sites.", "At a charge of 0 the defect can capture an electron from the conduction-band bottom, which frees 1.87 eV. The atoms then move, by 3.9 amu^½ Å in mass-weighted distance, and give 0.86 eV to phonons, so the emission peaks at 1.00 eV. Of that relaxation, 0.27 eV is the correction for the cell's size, mostly for the ions' polarisation beyond it. The motion and its forces are only those within the cell. By the forces that set off that motion, the phonons' mean energy is 44 meV, and so the Huang–Rhys factor is 20. That makes the band 0.46 eV wide at half its height in the cold, and 0.55 eV at 300 K. The two states' parabolas cross 0.29 eV up, which is the classical barrier to capture without light. Any error in HSE06's gap passes into these energies. This capture is at the level (0/−1), 1.86 eV above the valence-band top and 1.87 eV below the conduction-band bottom. That isn't among the levels above, since the state at a charge of 0 misses being stable by 0.22 eV where it comes nearest. In that state, with one unpaired electron and 56% of the atoms' spin on one Sn and one O, it has 4 O at 1.96 to 2.17 Å, where Bi had 4 O at 2.04 to 2.28 Å. Stiff modes rule the phonons' mean energy, so the Huang–Rhys factor is a lower bound. In our tests in GaN, this method's emission peaks were 0.15 to 0.9 eV too low.", "The levels on the other site are only for information, and are from r²SCAN+rVV10's energies in the first supercell, counted from HSE06's valence-band top. On Bi1 it costs 0.52 eV more in mid-gap, and has (+1/0) at 1.49 eV; (0/−1) at 1.79 eV.", "O₂ is taken as no richer than at 1000 K and 1 bar, and all else is at 0 K. With the Fermi level less than 0.34 eV above the valence-band top its energy is below zero, so it would form until it had pushed the Fermi level back."]}, "run_times": {"this_property": ["Our DFT code, r²SCAN single point, 2 runs (14 atoms): 7 s (36 k-points) and 18 s (160 k-points) on 4 vCPUs (AMD EPYC).", "Our DFT code, r²SCAN single point with band energies (14 atoms, 36 k-points, bands at 94 k-points): 7 s on 16 vCPUs (AMD EPYC).", "Our DFT code, r²SCAN single point with band energies, 3 runs (14 atoms): from 8 s (100 k-points, bands at 4 k-points) to 13 s (36 k-points, bands at 32 k-points) on 4 vCPUs (AMD EPYC), summing to 32 s.", "Our DFT code, HSE06 single point with band energies (14 atoms, 25 k-points, bands at 9 k-points): 52 s on 16 vCPUs (AMD EPYC).", "Our DFT code, r²SCAN DFPT Γ-point phonons, permittivity and Born charges with their ground state (14 atoms, 36 k-points, further k-points of its own for the field's response): 56 s on 4 vCPUs (AMD EPYC 9R45).", "pydefect, finite-size charge corrections, 31 runs: 2 to 7 s each on 4 vCPUs, summing to 1.8 min.", "Its runs, timed or not, include those on the perfect crystal, and any on an element, but not those behind its hull of competing phases."]}}